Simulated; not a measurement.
{"formula": "In2Te5", "space_group": "I4/m", "property": "Seebeck coefficient against doping and temperature", "of": {"carriers": "holes"}, "method": {"name": "Boltzmann equation at a constant relaxation time, on HSE06's bands with spin–orbit coupling, as our own script fitted them to its levels and r²SCAN's", "program": "The DFT code and BoltzTraP2 26.3.1", "known_error": "In our only tests with gaps over 1 eV in r²SCAN, on three oxides and TiCoSb, whose gaps reach 2.2 eV, it fell short of all 14 measured coefficients, typically by a third."}, "notes": ["BoltzTraP2 interpolated the bands from 453 k-points that symmetry leaves distinct, and misses further points near the edges by about 1 meV.", "Each mass is that of one parabolic band with as many holes and the same conductivity or Seebeck coefficient.", "The values without an axis are for grains of all orientations side by side.", "While one sign of carrier conducts, the coefficient depends on how the relaxation time changes with energy, and not on its length. The second set of values has scattering in proportion to the density of states, which in doped crystals missed measurements by more, nearly always falling short, and sometimes had the wrong sign.", "The highest power factor is sought among the dopings of 10¹⁷ to 10²¹ per cm³ that give the coefficient the carriers' own sign, and leave the Fermi level within 0.5 eV of the gap.", "Doping only moves the Fermi level in the static crystal's bands, which is crude at 10²¹ per cm³. Phonon drag and polarons are left out, and whether the crystal can be so doped or so heated isn't calculated.", "The remaining notes are on the crystal's structure and ground state.", "The gap in r²SCAN+rVV10 is typically 20 to 30% too narrow, by our tests."], "structure": {"cell": {"a": 8.105, "c": 7.352}, "sites": [["In", "4d", 0, 0.5, 0.25], ["Te", "2a", 0, 0, 0], ["Te", "8h", 0.1947, 0.3201, 0]], "relaxed_in": "r²SCAN+rVV10", "starting_structure": "a calculated one from the Alexandria database"}, "values": {"net_doping_per_cm3": [1e+18, 1e+19, 1e+20, 1e+21], "seebeck_coefficient_microvolt_per_K": {"300 K": [596, 399, 211, 57], "600 K": [678, 479, 283, 95], "900 K": [711, 515, 317, 121]}, "seebeck_coefficient_with_scattering_by_density_of_states_microvolt_per_K": {"300 K": [533, 337, 158, 42], "600 K": [635, 437, 244, 70], "900 K": [673, 480, 283, 91]}, "seebeck_coefficient_by_axis_microvolt_per_K": {"a": {"300 K": [594, 397, 210, 56], "600 K": [677, 478, 282, 94], "900 K": [710, 513, 315, 118]}, "c": {"300 K": [617, 419, 226, 61], "600 K": [691, 493, 296, 112], "900 K": [721, 536, 339, 150]}}, "conductivity_over_relaxation_time_1e18_per_ohm_m_s": {"300 K": [0.055, 0.55, 5.4, 47], "600 K": [0.049, 0.49, 4.8, 42], "900 K": [0.042, 0.42, 4.2, 36]}, "conductivity_over_relaxation_time_by_axis_1e18_per_ohm_m_s": {"a": {"300 K": [0.078, 0.78, 7.5, 65], "600 K": [0.068, 0.68, 6.7, 58], "900 K": [0.059, 0.59, 5.8, 49]}, "c": {"300 K": [0.011, 0.11, 1.1, 10], "600 K": [0.011, 0.11, 1.1, 9.9], "900 K": [0.01, 0.099, 0.99, 9.2]}}, "undoped_seebeck_coefficient_microvolt_per_K": {"900 K": -251}, "undoped_seebeck_coefficient_with_scattering_by_density_of_states_microvolt_per_K": {"900 K": -548}, "undoped_seebeck_coefficient_by_axis_microvolt_per_K": {"a": {"900 K": 133}, "c": {"900 K": -835}}, "undoped_conductivity_over_relaxation_time_1e18_per_ohm_m_s": {"900 K": 0.0027}, "undoped_conductivity_over_relaxation_time_by_axis_1e18_per_ohm_m_s": {"a": {"900 K": 0.0025}, "c": {"900 K": 0.0032}}, "undoped_carriers_of_each_sign_per_cm3": {"900 K": 2.4e+16}, "fermi_level_below_the_valence_band_top_eV": {"300 K": [-0.11, -0.05, 0.01, 0.15], "600 K": [-0.29, -0.17, -0.04, 0.14], "900 K": [-0.48, -0.3, -0.12, 0.11]}, "conductivity_mass_in_electron_masses": {"300 K": [0.51, 0.51, 0.53, 0.61], "600 K": [0.58, 0.58, 0.59, 0.67], "900 K": [0.66, 0.67, 0.68, 0.79]}, "seebeck_mass_in_electron_masses": {"300 K": [2.2, 2.2, 2.3, 1.9], "600 K": [2.1, 2.1, 2.1, 1.7], "900 K": [1.8, 1.8, 1.8, 1.5]}, "highest_power_factor_over_relaxation_time_1e10_W_per_m_K2_s": {"300 K": 27, "600 K": 52, "900 K": 63}, "doping_at_that_power_factor_per_cm3": {"300 K": 3e+20, "600 K": 4e+20, "900 K": 5e+20}, "seebeck_coefficient_at_that_power_factor_microvolt_per_K": {"300 K": 143, "600 K": 172, "900 K": 186}, "gap_of_these_bands_eV": 1.45}, "ground_state": {"method": "r²SCAN+rVV10", "program": "dft", "energy_above_hull_meV_per_atom": 0, "magnetic_order": "none"}, "notes_on_the_results": {"notes": ["The bands are r²SCAN's, corrected by a fit to HSE06's own levels at 36 k-points. Near the edges the fit misses a point that is left out of it by about 5 meV, on average.", "The bands have a gap of 1.45 eV, against a gap of 1.17 eV in r²SCAN with spin–orbit coupling.", "Within 0.3 eV of their top, the valence bands have maxima at the zone-boundary point k = (0.5, 0.5, 0) (2 valleys) and at a point near k = (0.21, 0.15, 0) (4 valleys, 0.28 eV lower). Here k is in the reciprocal axes of the conventional cell. Valleys with a barrier of under 15 meV between them count as one.", "The undoped values hang on the gap, and the coefficient above all on the assumption that electrons and holes have the same relaxation time. At 900 K they hold only for a perfect crystal, since a real one's defects can outnumber so few carriers. At 300 and 600 K the gap is too wide for the sums to give them."]}, "run_times": {"this_property": ["r²SCAN single point, 2 runs (7 atoms): 9 s (45 k-points) and 20 s (192 k-points) on 4 vCPUs (AMD EPYC).", "r²SCAN single point with band energies, 4 runs (7 atoms, 45 k-points): from 11 s (bands at 17 k-points) to 25 s (bands at 68 k-points) on 4 vCPUs (AMD EPYC), summing to 69 s.", "r²SCAN+SOC single point with band energies, 6 runs (7 atoms, 45 k-points): from 13 s (bands at 34 k-points) to 62 s (bands at 93 k-points) on 16 vCPUs (AMD EPYC), summing to 2.8 min.", "r²SCAN+SOC single point with band energies (7 atoms, 45 k-points, bands at 6 k-points): 19 s on 4 vCPUs (AMD EPYC).", "Gaussian-process model of a hybrid's correction to the bands, 3 runs: 2 s each on 4 vCPUs (AMD EPYC), summing to 6 s.", "HSE06+SOC single point with band energies, 2 runs (7 atoms, 3×3×3 k-mesh, light settings): 68 s (bands at 12 k-points) and 76 s (bands at 18 k-points) on 16 vCPUs (AMD EPYC).", "BoltzTraP2, band interpolation and Boltzmann transport (7 atoms, 7 bands, 453 irreducible k-points): 5 s on 4 vCPUs (AMD EPYC).", "BoltzTraP2, band interpolation and search for valleys (7 atoms, 7 bands, 453 irreducible k-points): 3 s on 4 vCPUs (AMD EPYC).", "Together these used 92 vCPU-minutes."]}}